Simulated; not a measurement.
{"formula": "Zn5Ga4Al", "space_group": "Pmmn", "property": "Bader charges", "method": {"name": "r²SCAN, with Bader's analysis of the density", "program": "our DFT code", "known_error": "In our tests on over 100 crystals, our DFT code's and VASP's mean charges of an element differed by 0.01 e in the median, and by about 0.3 e at most, in perchlorates, where our DFT code's match a calculation with all the electrons."}, "notes": ["Sites are numbered by element in the order of the structure's list, and are given only where an element's atoms differ by 0.05 e or more.", "A Bader charge is not an oxidation state: in a salt it's usually smaller, and in an alloy it also counts how the atoms share the space.", "Our own script averages the atoms' charges, and gives any maximum of the density on a bond between two like atoms of a non-metal or metalloid to those atoms.", "Electrons between the atoms, as in an electride, count as an atom's unless the density has a maximum there."], "values": {"mean_charges_e": {"Zn": -0.08, "Ga": -0.13, "Al": 0.92}, "charges_of_unlike_sites_e": {"Zn1": -0.01, "Zn2": -0.1, "Ga1": 0.01, "Ga2": -0.27}, "mean_basin_volumes_Å3": {"Zn": 15.5, "Ga": 18.8, "Al": 13.2}}, "structure": {"origin_choice": 2, "cell": {"a": 7.989, "b": 9.201, "c": 4.512}, "sites": [["Zn", "2a", 0.25, 0.25, 0.233], ["Zn", "8g", 0.081, 0.5076, 0.2494], ["Ga", "4e", 0.25, 0.0945, 0.753], ["Ga", "4f", 0.5664, 0.25, 0.4008], ["Al", "2b", 0.25, 0.75, 0.1005]], "relaxed_in": "r²SCAN", "starting_structure": "a calculated one from the Alexandria database"}, "ground_state": {"method": "r²SCAN", "program": "our DFT code", "energy_above_hull_meV_per_atom": 82, "magnetic_order": "none"}, "run_times": {"this_property": ["Our DFT code, r²SCAN single point with Bader charges (20 atoms, 270 k-points): 40 s on 16 vCPUs (Intel Xeon)."]}}